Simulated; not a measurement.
{"formula": "Ru2NbAl", "space_group": "Fm-3m", "property": "pair of antisites", "of": {"defect": "Al and Nb on each other's sites", "charge": 0}, "method": {"name": "r²SCAN supercell, relaxed in a fixed cell", "program": "dft", "known_error": "It wasn't checked against measurement; in our tests larger cells changed it by up to 0.52 eV, and may change it by more where the two atoms aren't neighbours or leave their sites."}, "notes": ["Two nearby atoms of unlike elements, from among Al, Nb and Ru, were exchanged in a supercell of 64 atoms that repeats every 10.7 Å, and all atoms were relaxed in the fixed cell."], "values": {"energy_to_exchange_two_nearby_atoms_eV": 1.15}, "structure": {"cell": {"a": 6.154}, "sites": [["Ru", "8c", 0.25, 0.25, 0.25], ["Nb", "4a", 0, 0, 0], ["Al", "4b", 0.5, 0.5, 0.5]], "relaxed_in": "r²SCAN", "starting_structure": "a measured one from the Crystallography Open Database"}, "ground_state": {"method": "r²SCAN", "program": "dft", "energy_above_hull_meV_per_atom": 0, "magnetic_order": "none"}, "notes_on_the_results": {"notes": ["The cheapest pair is Al–Nb (3.08 Å), whose exchange takes 1.15 eV.", "The mean distance to the atoms that were nearest to each site goes from 2.66 to 2.65 Å with Nb on Al's site (8 Ru) and from 2.66 to 2.66 Å with Al on Nb's site (8 Ru).", "A learned potential (PET-OMat) gave DFT its first guess, and found no other low minimum by pushing the atoms around this pair, leaving aside any in which it goes back. Further pairs were relaxed only with that potential, which puts Al–Ru (2.66 Å) and Nb–Ru (2.66 Å) higher, though it can misrank them."]}, "run_times": {"this_property": ["The learned potential PET-OMat, relaxations of a supercell with an antisite pair (64 atoms, 3 defect positions): 18 s on 16 vCPUs (AMD EPYC).", "r²SCAN relaxation in a fixed cell, 2 runs (64 atoms, 3×3×3 k-mesh): 34 s (4 steps) and 38 s (5 steps) on 16 vCPUs (AMD EPYC).", "r²SCAN single point, 3 runs (64 atoms): from 44 s (3×3×3 k-mesh, spin-polarised) to 90 s (6×6×6 k-mesh) on 16 vCPUs (AMD EPYC), summing to 3.1 min.", "r²SCAN single point, 2 runs (4 atoms): 4 s (432 k-points) and 6 s (3,456 k-points) on 4 vCPUs (AMD EPYC).", "Together these used 75 vCPU-minutes.", "Its runs, timed or not, include those on the perfect crystal."]}}